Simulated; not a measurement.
{"formula": "MgSnN2", "space_group": "Pna2_1", "property": "Seebeck coefficient against doping and temperature", "of": {"carriers": "holes"}, "method": {"name": "Boltzmann equation at a constant relaxation time, on r²SCAN's bands with spin–orbit coupling", "program": "The DFT code and BoltzTraP2 26.3.1"}, "notes": ["BoltzTraP2 interpolated the bands from 115 k-points that symmetry leaves distinct, and misses further points near the edges by about 2 meV.", "Each mass is that of one parabolic band with as many holes and the same conductivity or Seebeck coefficient.", "The values without an axis are for grains of all orientations side by side.", "While one sign of carrier conducts, the coefficient depends on how the relaxation time changes with energy, and not on its length. The second set of values has scattering in proportion to the density of states, which in doped crystals missed measurements by more, nearly always falling short, and sometimes had the wrong sign.", "Doping only moves the Fermi level in the static crystal's bands, which is crude at 10²¹ per cm³. Phonon drag and polarons are left out, and whether the crystal can be so doped or so heated isn't calculated.", "The remaining notes are on the crystal's structure and ground state.", "The gap in r²SCAN is typically 20 to 30% too narrow, by our tests."], "caution": "Some of these results are doubtful; see the notes after them.", "structure": {"cell": {"a": 5.913, "b": 6.878, "c": 5.477}, "sites": [["Mg", "4a", 0.0831, 0.1246, 0], ["Sn", "4a", 0.0834, 0.6257, 0.0029], ["N", "4a", 0.0788, 0.6221, 0.382], ["N", "4a", 0.0852, 0.1276, 0.3843]], "relaxed_in": "r²SCAN", "starting_structure": "a calculated one from the Materials Project"}, "values": {"net_doping_per_cm3": [1e+18, 1e+19, 1e+20, 1e+21], "seebeck_coefficient_microvolt_per_K": {"300 K": [540, 344, 171, 90], "600 K": [687, 489, 300, 152], "900 K": [765, 568, 372, 195]}, "seebeck_coefficient_with_scattering_by_density_of_states_microvolt_per_K": {"300 K": [465, 269, 92, 15], "600 K": [579, 381, 191, 56], "900 K": [649, 458, 264, 101]}, "seebeck_coefficient_by_axis_microvolt_per_K": {"a": {"300 K": [595, 399, 222, 115], "600 K": [743, 545, 352, 180], "900 K": [802, 604, 407, 216]}, "b": {"300 K": [589, 393, 215, 101], "600 K": [718, 521, 327, 152], "900 K": [777, 579, 382, 195]}, "c": {"300 K": [523, 327, 150, 72], "600 K": [658, 461, 273, 136], "900 K": [744, 546, 352, 182]}}, "conductivity_over_relaxation_time_1e18_per_ohm_m_s": {"300 K": [0.025, 0.25, 2.1, 13], "600 K": [0.016, 0.16, 1.5, 12], "900 K": [0.013, 0.13, 1.2, 11]}, "conductivity_over_relaxation_time_by_axis_1e18_per_ohm_m_s": {"a": {"300 K": [0.0097, 0.097, 0.98, 10], "600 K": [0.01, 0.1, 1.0, 10], "900 K": [0.0097, 0.097, 0.97, 9.5]}, "b": {"300 K": [0.0095, 0.095, 0.95, 9.4], "600 K": [0.0088, 0.088, 0.87, 8.0], "900 K": [0.0075, 0.075, 0.74, 6.8]}, "c": {"300 K": [0.057, 0.55, 4.4, 20], "600 K": [0.03, 0.3, 2.7, 18], "900 K": [0.021, 0.2, 2.0, 16]}}, "undoped_seebeck_coefficient_microvolt_per_K": {"900 K": -729}, "undoped_seebeck_coefficient_with_scattering_by_density_of_states_microvolt_per_K": {"900 K": -862}, "undoped_seebeck_coefficient_by_axis_microvolt_per_K": {"a": {"900 K": -766}, "b": {"900 K": -799}, "c": {"900 K": -638}}, "undoped_conductivity_over_relaxation_time_1e18_per_ohm_m_s": {"900 K": 0.00041}, "undoped_conductivity_over_relaxation_time_by_axis_1e18_per_ohm_m_s": {"a": {"900 K": 0.0004}, "b": {"900 K": 0.00038}, "c": {"900 K": 0.00046}}, "undoped_carriers_of_each_sign_per_cm3": {"900 K": 3000000000000000.0}, "fermi_level_below_the_valence_band_top_eV": {"300 K": [-0.1, -0.04, 0.03, 0.15], "600 K": [-0.28, -0.16, -0.04, 0.12], "900 K": [-0.49, -0.31, -0.13, 0.07]}, "conductivity_mass_in_electron_masses": {"300 K": [1.1, 1.1, 1.3, 2.1], "600 K": [1.7, 1.7, 1.8, 2.3], "900 K": [2.2, 2.2, 2.3, 2.6]}, "seebeck_mass_in_electron_masses": {"300 K": [1.4, 1.4, 1.6, 3.2], "600 K": [2.2, 2.2, 2.4, 3.1], "900 K": [2.7, 2.7, 2.8, 3.1]}, "highest_power_factor_over_relaxation_time_1e10_W_per_m_K2_s": {"300 K": 11, "600 K": 28, "900 K": 41}, "doping_at_that_power_factor_per_cm3": {"300 K": 1e+21, "600 K": 1e+21, "900 K": 1e+21}, "seebeck_coefficient_at_that_power_factor_microvolt_per_K": {"300 K": 90, "600 K": 152, "900 K": 195}, "with_a_coefficient_of_at_least_100_microvolt_per_K": {"highest_power_factor_over_relaxation_time_1e10_W_per_m_K2_s": {"300 K": 9.2}, "doping_at_that_power_factor_per_cm3": {"300 K": 6e+20}, "seebeck_coefficient_at_that_power_factor_microvolt_per_K": {"300 K": 100}}, "gap_of_these_bands_eV": 1.58}, "ground_state": {"method": "r²SCAN", "program": "dft", "energy_above_hull_meV_per_atom": 0, "magnetic_order": "none"}, "notes_on_the_results": {"notes": ["The bands have a gap of 1.58 eV, against a gap of 1.58 eV without spin–orbit coupling.", "Within 0.3 eV of their top, the valence bands have maxima at Γ (one valley), at Γ (one valley, 0.10 eV lower) and at Γ (one valley, 0.13 eV lower).", "The undoped values hang on the gap, and the coefficient above all on the assumption that electrons and holes have the same relaxation time. At 900 K they hold only for a perfect crystal, since a real one's defects can outnumber so few carriers. At 900 K the coefficient can be tens of μV/K off, since the sums count no state over 18 kT from the Fermi level. At 300 and 600 K the gap is too wide for the sums to give them.", "The highest power factor is sought among the dopings of 10¹⁷ to 10²¹ per cm³ that give the coefficient the carriers' own sign, and leave the Fermi level within 0.5 eV of the gap. At 300, 600 and 900 K it is still rising at one of those limits. At 300 K its coefficient is under 100 μV/K in size, so the carriers' own conduction of heat would leave a poor thermoelectric."], "on_the_method": {"known_error": "In our only tests with gaps over 1 eV in r²SCAN, on three oxides and TiCoSb, whose gaps reach 2.2 eV, it fell short of all 14 measured coefficients, typically by a third."}}, "run_times": {"this_property": ["r²SCAN+SOC single point with band energies, 4 runs (16 atoms, 48 k-points): from 15 s (bands at 4 k-points) to 31 s (bands at 61 k-points) on 16 vCPUs (AMD EPYC), summing to 98 s.", "BoltzTraP2, band interpolation and Boltzmann transport (16 atoms, 18 bands, 115 irreducible k-points): 9 s on 4 vCPUs (AMD EPYC).", "BoltzTraP2, band interpolation and search for valleys (16 atoms, 18 bands, 115 irreducible k-points): 6 s on 4 vCPUs (AMD EPYC).", "Together these used 27 vCPU-minutes."]}}